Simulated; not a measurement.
{"formula": "Mg2SiO4", "space_group": "Imma", "property": "point defect", "of": {"defect": "Cl on O's site", "site": ["O", "4e", 0, 0.25, 0.7826]}, "method": {"name": "r²SCAN supercell at one k-point, searched from several starting structures in PBEsol, corrected for its size, and set against HSE06's band edges", "program": "VASP 6.6.1, with our DFT code for the band edges and the permittivity, and pydefect 0.10.1 for the correction", "known_error": "Twenty donors' levels were 0.15 eV from measured ones on average, but the seven deeper than 0.1 eV were 0.4 off and the worst 1.4; formation energies were 0.5 eV off for Schottky and Frenkel pairs, nearly all in halides, and a like calculation of neutral oxygen vacancies was 0.8 eV off."}, "notes": ["The remaining notes are on the crystal's structure and ground state.", "The measured crystal that matches it was made under high pressure, and may be only metastable at normal pressure.", "A real form can lie above another if it is made at high pressure or temperature. DFT can also misrank two forms, as r²SCAN puts rutile above anatase, and hcp Co above bcc.", "The gap in r²SCAN is typically 20 to 30% too narrow, by our tests."], "caution": "Some of these results are doubtful; see the notes after them.", "structure": {"cell": {"a": 5.7, "b": 11.439, "c": 8.248}, "sites": [["Mg", "4a", 0, 0, 0], ["Mg", "4e", 0, 0.25, 0.0289], ["Mg", "8g", 0.25, 0.6275, 0.25], ["Si", "8h", 0, 0.1198, 0.3831], ["O", "4e", 0, 0.25, 0.2828], ["O", "4e", 0, 0.25, 0.7826], ["O", "8h", 0, 0.0098, 0.2553], ["O", "16j", 0.239, 0.1227, 0.4926]], "relaxed_in": "r²SCAN", "starting_structure": "a measured one from the Crystallography Open Database"}, "values": {"host_band_gap_eV": 6.63, "stable_charges": [1, 0], "further_charges_may_be_stable": true, "transition_levels": [{"charges": "+1/0", "above_valence_band_eV": 6.54, "below_conduction_band_eV": 0.09, "kind": "shallow donor"}], "formation_energy_with_fermi_level_at_valence_band_top_eV": {"+1": -1.4, "0": 5.14}, "formation_energy_with_fermi_level_in_mid_gap_eV": 1.92, "growth_for_these_energies": {"favours_the_defect": "most", "chemical_potentials_from_elements_at_0_K_eV": {"Cl": -2.57, "O": -4.66}, "in_equilibrium_with": ["the phases into which the crystal would decompose, in its place", "elemental Si", "solid MgCl₂ from the Materials Project"]}}, "ground_state": {"method": "r²SCAN", "program": "our DFT code", "energy_above_hull_meV_per_atom": 38, "magnetic_order": "none"}, "notes_on_the_results": {"notes": ["Charges from +1 to −1 were calculated, in a supercell of 112 atoms whose images lie 10.0 Å apart. There, at one mean-value k-point, away from Γ, VASP relaxed ten defect structures with PBEsol, and then, with r²SCAN, the best at each charge that the defect held. A relaxation stops, often at its first step in the second functional, once it is predicted to gain under 4 meV more in the first or 8 meV in the second, and that gain is counted. One that runs out of steps may have up to 50 meV left. The size correction (after Kumagai and Oba) uses a static permittivity of 7.4 to 7.9 by axis. Of three sites it is on the one that is lowest at a charge of +1, by 0.72 and 0.85 eV in PBEsol. Its other charges were started only there, and on another site its levels may differ. Of the four sites that O has, only three were calculated.", "Aligned by the mean electrostatic potential, HSE06's valence-band top lies 0.90 eV below r²SCAN's, and its conduction-band bottom 0.18 eV above r²SCAN's, whose gap is 5.56 eV with the supercell's settings. Unless it is said below, a deep level stays put while those edges move, so its depth changes by that edge's shift.", "The level (+1/0) is shallow: no deeper state of its electron was found by a search that began in PBEsol, and a hydrogen-like model with a calculated band mass of 0.41 free-electron masses binds it by roughly 0.095 eV.", "At a charge of +1, it has 5 Mg at 2.26 to 2.45 Å, where O had 5 Mg at 2.02 Å, and lies 0.3 Å off the site.", "Lower forms of this crystal don't count as competing phases. So where a listed phase is only such a form with defects in it, as judged by its atoms' distances to their neighbours, its energy is raised by this crystal's height above that form. These energies put the crystal 11 meV per atom above its competing phases of other formulas, which is within the functional's error, so it is taken as level with them, which narrows the chemical potentials' range or fixes them.", "At a charge of −1 the extra electrons spread widely from each of the search's usual starting structures that settled in PBEsol, whose conduction band lies too low. So four distorted starting structures were relaxed again at a k-point where that band lies 0.89 eV higher. None gave a settled structure with those electrons localised in the gap. A DX centre isn't ruled out.", "Cl₂ and O₂ are taken as no richer than at 1000 K and 1 bar, and all else is at 0 K. With the Fermi level less than 1.40 eV above the valence-band top its energy is below zero, so it would form until it had pushed the Fermi level back.", "Only the nearest neighbours are listed, so longer bonds may be left out. HSE06 often makes so wide a gap too narrow, by a few tenths of an eV or, in the widest, by over 2 eV, so levels may lie further from one edge or both than is given, and one just inside the true gap may be missed. The edges' error also passes into the formation energies of charged states, and of those with a shallow or localised carrier.", "The remaining notes are on the crystal's structure and ground state.", "The crystal lies 38 meV per atom above another structure of this formula, a measured one (COD 9014297) in space group Pnma."]}, "run_times": {"this_property": ["Our DFT code, r²SCAN single point (28 atoms, 32 k-points): 9 s on 4 vCPUs (Intel Xeon 6975P-C).", "Our DFT code, HSE06 single point (28 atoms, 32 k-points): 71 s on 16 vCPUs (AMD EPYC).", "Our DFT code, r²SCAN single point with band energies (28 atoms, 75 k-points, bands at 4 k-points): 12 s on 4 vCPUs (Intel Xeon 6975P-C).", "Our DFT code, r²SCAN DFPT Γ-point phonons, permittivity and Born charges with their ground state (28 atoms, 32 k-points, further k-points of its own for the field's response): 82 s on 4 vCPUs (AMD EPYC 9R05).", "pydefect, finite-size charge corrections, 9 runs: 2 to 3 s each on 4 vCPUs (Intel Xeon), summing to 20 s.", "Its runs, timed or not, include those on the perfect crystal, and any on an element, but not those behind its hull of competing phases."]}}